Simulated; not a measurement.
{"what": "Modifying a surface, as before an etch: OH replaced by F, on hydroxylated anatase TiO₂(001), with 4.7 terminal OH per nm²", "coverage": "2 exchanges in the cell, which is 1.6 per nm², or 2/9 for each (1×1) cell of the unreconstructed face", "series": "The coverage changes, through 1, 2, 4 and 6 in the cell.", "method": "Plane-wave PAW DFT in our DFT code, with a smooth cutoff centred on 570 eV, a Γ-centred 2×2 mesh, a dipole correction, and Gaussian smearing of 0.02 eV, extrapolated to zero. Slabs and gases were relaxed in r²SCAN+rVV10. RPBE, rev-vdW-DF2 and HSE06 are single points on the r²SCAN+rVV10 structures and lattice, and of those only rev-vdW-DF2 has dispersion. The cell keeps the untreated lattice, so a modified layer can be strained. Energies have no zero-point, thermal or spin–orbit terms, and none is a barrier. Each slab's energy had a search for lower electronic states, spin-polarised ones included (a lighter one in HSE06). Each gas is the lowest of a few shapes, in each functional's own lowest spin, which needn't be the measured ground state.", "starting_surface": "Ti₃₆H₁₂O₇₈, over 128.3 Å². The slab was cut from the bulk crystal, with 4 trilayers, of which the lowest 2 are held. Split water has opened every third row of its Ti–O–Ti bridges, at places that were sought with the learned potential PET-MAD and ranked in r²SCAN+rVV10. Its back has the same ending, which is held too. The spacing of the opened rows is this cell's, and the slab leaves out the real clean face's reconstruction. One OH in six gives no hydrogen bond.", "search": "Basin hopping with short anneals, on the learned potentials PET-MAD-XS and PET-MAD-S (1.6), which have no spin, tried 4,407 structures, with the added atoms on the surface, in its bonds and beneath it. The lowest structures with other added elements were also tried here, first on a learned potential. The surface's own atoms could move, but none was added or lost beyond the exchange, which fixes only the net composition. A structure didn't count if a molecule had come off (but for a hydride that hydrogen bonds hold), if two like added atoms had bonded, if one lay among the held atoms, or if it stood over 6 Å above the starting top. DFT calculated 16 of them and relaxed 16, with PET-MAD-S choosing the optimiser's steps. The lowest in this cell needn't be the real surface's form, nor one that it can reach.", "known_errors": "This surface's values haven't been checked against measurements. On elemental metals, r²SCAN+rVV10 overbound 14 measured adatoms by a mean 12% of their bonds (0.41 eV), and RPBE erred by 5%. Against nine measured enthalpies of reactions among main-group gases, the bare electronic energies were off by a mean 2% (0.16 eV) in r²SCAN+rVV10, 8% in RPBE, 5% in rev-vdW-DF2 and 2% in HSE06. Against four of tungsten's fluorides, which also lack spin–orbit coupling, r²SCAN+rVV10 overbound by a mean 7% (0.9 eV). Removal energies haven't been checked against measurements, and aren't etch rates. They can jump by several eV between coverages, with how well the hole heals. Of about 1,600 whose remaining atoms another calculation also reached, a fifth were over 10% lower with the rest in its lowest known form. RPBE's removal energies can be far below the others'. In one test each on Si, TiN and HfO₂, relaxing the slabs in RPBE at its own volume raised them by 1, 5 and 19% (up to 0.65 eV), which closed under a fifth of that difference. A second search, twice as hard and from another seed, ended over 0.05 eV a cell above or below the first in 3 of 78 plain overlayers, and in 33 of 76 rebuilt layers. Those 33 differed by a median 3% of the mean reaction energy (0.04 eV), and four by over 10%. On the same structures and one k-point, VASP differed from our DFT code by a mean 0.7% in both 173 reaction energies (0.01 eV) and 100 removal energies (0.03 eV). Lower structures can still have been missed. A rebuilt layer's shift of levels depends on the structure that its search ended in, which all the methods share. In 76 such layers a second search moved it by a mean 22% (0.24 eV) in r²SCAN+rVV10, and by up to 2 eV, with a change of sign. It moved 78 plain overlayers' shifts by a mean 4%, and seven of those by 0.05 to 0.5 eV.", "lowest_structure_in_r²SCAN+rVV10": "Back bonds broken in the cell, besides those of the atoms that were exchanged: 1. Added atoms that lie beneath a neighbour: 0. A structure with no broken back bond, and no added atom beneath a neighbour, is within 0.01 eV for each added atom, which is too near to rank.", "reaction_energies_eV (negative is downhill)": [{"reaction": "OH(surface) + HF(g) → F(surface) + H₂O(g)", "mean_from_the_starting_surface": {"r²SCAN+rVV10": -0.43, "RPBE": -0.56, "rev-vdW-DF2": -0.41, "HSE06": -0.47}, "methods_on_its_sign": "they agree", "mean_from_1_to_2_in_the_cell": {"r²SCAN+rVV10": -0.4, "RPBE": -0.6, "rev-vdW-DF2": -0.39, "HSE06": -0.45}}, {"reaction": "OH(surface) + 1/2 F₂(g) → F(surface) + 1/2 O₂(g) + 1/2 H₂(g)", "mean_from_the_starting_surface": {"r²SCAN+rVV10": -0.76, "RPBE": -0.9, "rev-vdW-DF2": -0.7, "HSE06": -0.76}, "methods_on_its_sign": "they agree"}], "the_modified_layer": {"about": "All in r²SCAN+rVV10, as means over each group. For the surface's own atoms, two numbers are the values before and after the modification. Bonds are judged by distance. A back bond joins two of the starting surface's atoms, other than H and terminal groups, and counts as broken once it's 25% longer or another atom has gone into it. ICOHP (more negative for a stronger covalent bond, and not a bond energy) and the bond order ICOBI come from our DFT code's own, still provisional projection, and compare only between bonds of the same elements. Bader's charges are left out where their basins are in doubt. Löwdin's depend on the projection, and show only trends.", "added_atoms": [{"atoms": "2 F, bonded to 1 Ti", "height_over_those_Å": 1.51, "Bader_charge_e": -0.67, "Löwdin_charge_e": -0.44, "F–Ti": {"length_Å": 1.805, "ICOHP_eV": -5.44, "ICOBI": 0.76}}], "lowest_and_highest_added_atom_over_the_starting_top_Å": [-0.82, -0.77], "mean_distance_to_the_nearest_like_added_atom_Å": {"F": 3.96}, "the_surface's_atoms": [{"atoms": "2 Ti, bonded to 1 F of the added atoms", "rise_Å": -0.03, "Bader_charge_e": [2.31, 2.35], "change_of_Löwdin_charge_e": 0.04, "back_bonds_an_atom": {"before": 4.0, "kept": 3.5, "broken": 0.5}, "kept_back_bonds": {"to": "O", "length_Å": [1.954, 1.935], "ICOHP_eV": [-4.2, -4.42], "ICOBI": [0.623, 0.678]}}], "broken_back_bonds_in_the_cell": 1}, "levels_eV": {"about": "The edges are the highest filled and lowest empty levels on the mesh, from the vacuum over the top face. The whole slab's are often states of its untreated back. They are a thin slab's, which may be surface states, and aren't the bulk's ionisation energy or electron affinity.", "edges": {"r²SCAN+rVV10": {"before": {"whole_slab": [-7.97, -5.15]}, "after": {"whole_slab": [-8.34, -5.52]}}, "HSE06": {"before": {"whole_slab": [-8.77, -4.8]}, "after": {"whole_slab": [-9.14, -5.18]}}}, "rise_of_the_vacuum_level_over_the_held_atoms'_potential": {"r²SCAN+rVV10": 0.38, "RPBE": 0.36, "rev-vdW-DF2": 0.37, "HSE06": 0.38}}, "other_structures": {"others_that_r²SCAN+rVV10_relaxed_to_within_0.01_to_0.2_eV_a_cell": 8, "some_with_other_sites_or_bonds (which needn't be the next lowest)": [{"r²SCAN+rVV10_energy_above_this_one_eV_a_cell": 0.0, "added_atoms": "2 F bonded to 1 Ti. Broken bonds of the surface's own: 0."}]}, "structure": {"about": "Relaxed in r²SCAN+rVV10, in Cartesian Å, and without its 90 deepest atoms.", "cell": [[11.325, 0.0, 0.0], [0.0, 11.325, 0.0], [0.0, 0.0, 31.0]], "added": ["F 3.79 6.24 13.02", "F 7.56 5.02 12.97"], "others": ["H 10.27 2.35 13.47", "H 3.78 7.89 13.20", "H 7.60 3.39 13.14", "H 0.01 4.04 13.08", "O 3.78 8.85 13.02", "O 11.11 2.47 13.00", "O 7.68 2.43 12.99", "O 0.03 5.04 12.99", "O 7.54 11.08 12.09", "O 0.03 7.74 12.09", "O 0.00 11.09 12.07", "O 3.75 0.19 12.06", "O 7.50 7.72 12.02", "O 3.77 3.58 11.99", "Ti 0.02 6.02 11.55", "Ti 3.77 9.80 11.54", "Ti 7.56 1.45 11.52", "Ti 3.77 5.27 11.49", "Ti 11.31 1.43 11.49", "Ti 7.54 6.04 11.48", "Ti 0.02 9.39 11.34", "Ti 7.52 9.43 11.32", "Ti 3.77 1.85 11.31", "O 5.65 5.66 11.09", "O 9.42 5.78 11.08", "O 1.93 5.71 11.07", "O 1.83 1.84 11.04", "O 5.69 1.81 11.02", "O 1.91 9.47 11.02", "O 9.44 1.64 11.02", "O 5.63 9.49 11.01", "O 9.43 9.42 10.99"]}, "run_times": ["r²SCAN+rVV10 relaxation of the starting surface in our DFT code, with other functionals' single points (126 atoms): 705 s on 16 vCPUs (AMD EPYC).", "r²SCAN+rVV10 relaxations of a gas in our DFT code, with other functionals' single points, 5 runs (2 to 3 atoms): 29 to 1,851 s each on 8 vCPUs (AMD EPYC).", "r²SCAN+rVV10 relaxations with the treatment undone, in our DFT code (126 atoms): 1,067 s on 16 vCPUs (AMD EPYC).", "HSE06 single points in our DFT code, from r²SCAN+rVV10's states (126 atoms): 58 s on one H100.", "basin hopping on the learned potentials PET-MAD-XS and PET-MAD-S (1.6), 2 runs (124 atoms): 1,688 to 2,106 s each on 16 vCPUs (AMD EPYC).", "r²SCAN+rVV10 relaxations of a coverage's candidates in our DFT code, with other functionals' single points (124 atoms): 7,297 s on 16 vCPUs (Intel Xeon).", "relaxations with a learned potential, and not DFT (124 atoms): 3 s on one shared H100.", "a look for atoms to remove, on the learned potential PET-MAD-S (1.6): 2 s on 16 vCPUs (AMD EPYC).", "HSE06 single points in our DFT code, from r²SCAN+rVV10's states (124 atoms): 49 s on one H200."]}